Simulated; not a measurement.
{"formula": "Nb2CAs", "space_group": "P6_3/mmc", "property": "the optical frequencies, with the atoms that move in each", "method": {"name": "lattice dynamics at Γ, starting from the crystal as relaxed in rev-vdW-DF2", "program": "VASP 6.6.1", "run_in": "rev-vdW-DF2", "as_run": ["VASP calculated the vibrations at Γ from displacements in rev-vdW-DF2, for the relaxed crystal."], "in_general": "The harmonic frequencies at the zone centre of the primitive cell are calculated in the ground state's own method and magnetic order, for a metal or an insulator. They leave out the longitudinal shift, anharmonicity and the rest of the zone, so they can't show that a crystal is stable. Against 15 or more crystals' measurements, r²SCAN's and HSE06's highest frequency was typically 2 or 3% off, more if soft. Our DFT code gives the force constants, or VASP the forces on displaced atoms, from which our own scripts take them. The scripts impose the crystal's symmetry and the acoustic sum rule, and find the modes."}, "notes": ["VASP calculated the vibrations at Γ from displacements in rev-vdW-DF2, for the relaxed crystal."], "structure": {"cell": {"a": 3.326, "c": 11.943}, "sites": [["Nb", "4f", "1/3", "2/3", 0.5943], ["C", "2a", 0, 0, 0], ["As", "2c", "1/3", "2/3", 0.25]], "relaxed_in": "rev-vdW-DF2", "starting_structure": "a calculated one from the Materials Project"}, "values": {"lowest_optical_vibration_at_Γ_in_cm⁻¹": 112, "highest_vibration_at_Γ_without_the_longitudinal_shift_in_cm⁻¹": 612}, "notes_on_the_results": {"notes": ["Optical vibrations at Γ in cm⁻¹, each with the element that has the largest share of its kinetic energy: 112 (×2, 94% Nb), 133 (×2, 67% As), 150 (97% Nb), 188 (61% As), 197 (×2, 100% Nb), 201 (×2, 73% As), 233 (×2, 67% Nb), 256 (71% As), 273 (100% Nb), 288 (61% Nb), 534 (96% C), 536 (97% C), 604 (×2, 94% C), 612 (×2, 94% C).", "Each element's frequency in cm⁻¹, if one of its atoms moved in every primitive cell, all in step, with the other atoms held, as a root mean square over sites and directions: Nb 202, C 570 and As 192. That leaves out the forces between an atom and its own copies, the nearest 3.3 Å away, so an atom that moved alone could be far faster. The root mean square of all the frequencies at Γ, with the three acoustic ones as zero, is 333 cm⁻¹."]}, "run_times": {"this_calculation": ["VASP, rev-vdW-DF2 forces in one displaced cell for Γ phonons, 5 runs (8 atoms, 1,125 k-points): 3.9 to 14 min each on 16 vCPUs (Intel Xeon), summing to 41 min."]}}